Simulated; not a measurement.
{"formula": "Pr2NdPmN4", "space_group": "P2/m", "property": "refractive index and optical absorption", "method": {"name": "r²SCAN by independent particles, moved to HSE06's gap, without excitons, local fields, phonons or spin–orbit coupling", "program": "our DFT code"}, "notes": ["The remaining notes are on the crystal's structure and ground state.", "Pr, Nd and Pm are calculated as trivalent, with their 4f electrons held in the core, so those moments and levels are left out. Their PAW files are pslibrary's, regenerated with an added f projector that was set by agreement with VASP."], "caution": "Some of these results are doubtful; see the notes after them.", "structure": {"cell": {"a": 6.335, "b": 3.657, "c": 6.336, "beta": 109.47}, "sites": [["Pr", "1a", 0, 0, 0], ["Pr", "1e", 0.5, 0.5, 0], ["Nd", "1f", 0, 0.5, 0.5], ["Pm", "1g", 0.5, 0, 0.5], ["N", "2m", 0.2499, 0, 0.7466], ["N", "2n", 0.2524, 0.5, 0.2541]], "relaxed_in": "r²SCAN", "starting_structure": "a calculated one from the Alexandria database"}, "values": {"refractive_index_at_589_nm": null, "onset_of_direct_absorption_at_1_per_μm_eV": null}, "ground_state": {"method": "r²SCAN", "program": "our DFT code", "energy_above_hull_meV_per_atom": 3, "magnetic_order_without_4f_moments": "none"}, "notes_on_the_results": {"notes": ["The unshifted direct gap is under 0.15 eV. The dipoles grow as one over that gap, and a shift doesn't shrink them, so the absorption near the edge can be far too high. So none of the figures in these notes is given as a value.", "Optical spectrum by independent particles, in our DFT code with r²SCAN, without excitons, local fields, phonons or spin–orbit coupling. Every transition is moved up by 0.45 eV, which makes the least direct gap 0.57 eV, as in HSE06. That is also its band gap, to within 0.02 eV.", "The transition across r²SCAN's least direct gap, at Γ, is weak: its Kane energy 2|p|²/m is 0.05 eV, as a mean over polarisations. That is summed over the 3 transitions within about 0.03 eV of the lowest. The first one at that point whose mean Kane energy is 1 eV or more lies 0.09 eV higher.", "Averaged over polarisations, absorption reaches 1 per μm (10⁴ cm⁻¹) at 0.63 eV, which is 0.07 eV above the band gap of 0.56 eV, and 10 per μm at 0.73 eV. At 589 nm (2.10 eV) it is 24 per μm.", "Up to 8 eV, the mean ε₂, smoothed by 0.1 eV, has a peak of 12 at 0.9 eV.", "With the ions held, the mean permittivity is 14.80 in the static limit, for a long-wave index of 3.85 and a birefringence of 0.009. At 589 nm the mean refractive index is 2.67, with a birefringence of 0.003. That photon's energy lies above the direct gap, so the index there is the real part of a complex one, and can change fast with the wavelength. The mean index doesn't rise from 656 nm to 486, where it is 2.74 and 2.57, so it has no Abbe number.", "Sunlight (AM1.5G) offers 64.3 mA/cm² above the band gap of 0.56 eV, of which a film 500 nm thick on a mirror, with no reflection at its front, absorbs 61.7. With only the radiative loss of a perfect absorber with that gap, the film's efficiency would be 16.7%.", "The shift exceeds the gap that it corrects, so the strength of the absorption near the edge is uncertain. The 4f electrons of Pr, Nd and Pm are held in the core, so every transition from or to them is missing.", "The remaining notes are on the crystal's structure and ground state.", "In r²SCAN, a gap as narrow as this crystal's is often half the real one, or less."], "on_the_method": {"known_error": "Our tests don't cover a spectrum that fails its checks."}}, "run_times": {"this_property": ["Our DFT code, HSE06 single point with band energies, 2 runs (8 atoms, 120 k-points): 2.9 min (bands at 3 k-points) and 3.1 min (bands at 5 k-points) on 16 vCPUs (Intel Xeon).", "Our DFT code, r²SCAN single point with independent-particle optics, 2 runs (8 atoms, 240 k-points): 25 s (1 k-point for the optics, 31 empty bands) and 31 min (49 empty bands, k·p interpolation between the k-points) on 4 vCPUs (Intel Xeon).", "Together these used 3.7 vCPU-hours."]}}